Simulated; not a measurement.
{"formula": "YFe3(BO3)4", "space_group": "P3_121", "property": "refractive index and optical absorption", "method": {"name": "r²SCAN+U by independent particles, moved to HSE06's gap, without excitons, local fields, phonons or spin–orbit coupling", "program": "dft", "known_error": "We have no test on magnets, and in our tests on 54 other crystals with direct gaps over 1.2 eV, it missed the refractive index measured below the gap by 3% on average."}, "notes": ["In a magnet one shift for all transitions is crude, and those within an ion's own shell, which colour many such crystals, are missing.", "The onsets share the error of HSE06's gap. In our tests on 44 magnetic insulators of 3d metals, HSE06 missed the measured gap, mostly an edge of absorption, by 0.7 eV on average, and was usually too wide.", "The remaining notes are on the crystal's structure and ground state.", "In our tests on oxides, the gap in r²SCAN with a U missed measured ones by 0.5 eV on average, and was about as often too wide as too narrow.", "r²SCAN+U can choose the wrong magnetic order, or give one to a crystal that really has none."], "structure": {"cell": {"a": 9.53, "c": 7.573}, "sites": [["Y", "3a", 0.3358, 0, "1/3"], ["Fe", "3a", 0.8834, 0, "1/3"], ["Fe", "6c", 0.2105, 0.6631, 0.9868], ["B", "3b", 0.3317, 0, "5/6"], ["B", "3b", 0.7787, 0, "5/6"], ["B", "6c", 0.1274, 0.6778, 0.4827], ["O", "3b", 0.1877, 0, "5/6"], ["O", "3b", 0.9224, 0, "5/6"], ["O", "6c", 0.0051, 0.5311, 0.853], ["O", "6c", 0.1232, 0.8177, 0.5108], ["O", "6c", 0.1452, 0.4747, 0.1561], ["O", "6c", 0.1473, 0.7856, 0.147], ["O", "6c", 0.2797, 0.6991, 0.4541]], "relaxed_in": "r²SCAN+U (U = 2.5 eV on Fe)", "starting_structure": "a calculated one from the Alexandria database"}, "values": {"refractive_index_at_long_wavelengths": 1.92, "electronic_permittivity": 3.7, "refractive_index_at_589_nm": 1.98, "refractive_index_at_589_nm_by_polarisation": {"across c": 2.01, "along c": 1.92}, "birefringence_at_long_wavelengths": 0.079, "birefringence_at_589_nm": 0.088, "abbe_number": 22, "onset_of_direct_absorption_at_1_per_μm_eV": 3.86, "onset_above_band_gap_eV": 0.08, "onset_of_direct_absorption_at_10_per_μm_eV": 4.14, "direct_absorption_at_589_nm_per_μm": 0, "efficiency_of_an_ideal_solar_cell_0.5_μm_thick_by_direct_absorption_percent": 0.2}, "ground_state": {"method": "r²SCAN+U", "program": "dft", "energy_above_hull_meV_per_atom": 15, "magnetic_order": "antiferromagnetic"}, "notes_on_the_results": {"notes": ["Every transition is moved up by 1.08 eV, which makes the least direct gap 3.77 eV, as in HSE06. That is also its band gap.", "The transition across r²SCAN+U's least direct gap is forbidden or nearly so: its Kane energy 2|p|²/m is under 0.01 eV. The first transition at that point whose mean Kane energy is 1 eV or more lies 1.48 eV higher.", "The polarisations' onsets lie close together: their spread, from where one reaches 1 per μm to where all do, is 0.06 eV.", "Up to 11 eV, the mean ε₂, smoothed by 0.1 eV, has peaks of 3.3 at 5.1 eV and 3.6 at 10.7 eV."]}, "run_times": {"this_property": ["HSE06 single point with band energies (120 atoms, 9 k-points, bands at 2 k-points, spin-polarised): 4.3 min on 32 vCPUs (AMD EPYC).", "r²SCAN+U single point with independent-particle optics (120 atoms, 36 k-points, 837 bands, k·p interpolation between the k-points, spin-polarised): 8.0 min on 16 vCPUs (AMD EPYC).", "r²SCAN+U single point with independent-particle optics (120 atoms, 36 k-points, 1 k-point for the optics, 287 empty bands, spin-polarised): 5.7 min on 16 vCPUs (AMD EPYC).", "Together these used 5.9 vCPU-hours."]}}